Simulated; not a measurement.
{"formula": "V13Mn2", "space_group": "P-1", "property": "electric field gradients and quadrupole couplings", "method": {"name": "r²SCAN", "program": "dft", "known_error": "In our tests on 74 crystals, none a known magnet or with a U, 83 quadrupole couplings lay typically 10% from the measured ones, but small ones can be far off, and in four salts with nearly degenerate d orbitals Fe's Mössbauer splittings were mostly 1.6 to 3 times too large."}, "notes": ["The gradients are for atoms at rest. Vzz is the tensor's principal value of largest size. A coupling is the size of eQVzz/h, for the isotope's tabulated quadrupole moment Q (Stone, IAEA, INDC(NDS)-0833, 2021). A site's number counts its element's sites in the structure's order.", "The gradients are those of the magnetic state, whose order, uneven filling of the orbitals or slight distortion can give a site a gradient or an asymmetry that the structure's symmetry forbids. Where it makes a site's atoms differ, the largest is given. An NQR line leaves out the hyperfine field of that order, which would split it."], "caution": "Some of these results are doubtful; see the notes after them.", "values": {"sites": {"V1": {"Vzz_1e21_V_per_m2": 0.55, "asymmetry": 0.65, "Vzz_axis": "at 54° to its shortest bond (to V)", "isotope": "51V", "quadrupole_coupling_size_MHz": 0.691, "highest_NQR_line_MHz": 0.142}, "V2": {"Vzz_1e21_V_per_m2": -0.72, "asymmetry": 0.53, "Vzz_axis": "at 41° to its shortest bond (to Mn)", "isotope": "51V", "quadrupole_coupling_size_MHz": 0.91, "highest_NQR_line_MHz": 0.189}, "V3": {"Vzz_1e21_V_per_m2": -0.62, "asymmetry": 0.47, "Vzz_axis": "at 66° to its shortest bond (to Mn)", "isotope": "51V", "quadrupole_coupling_size_MHz": 0.776, "highest_NQR_line_MHz": 0.162}, "V4": {"Vzz_1e21_V_per_m2": 0.26, "asymmetry": 0.95, "Vzz_axis": "at 62° to its shortest bond (to V)", "isotope": "51V", "quadrupole_coupling_size_MHz": 0.321, "highest_NQR_line_MHz": 0.062}, "V5": {"Vzz_1e21_V_per_m2": 0.7, "asymmetry": 0.4, "Vzz_axis": "at 89° to its shortest bond (to Mn)", "isotope": "51V", "quadrupole_coupling_size_MHz": 0.877, "highest_NQR_line_MHz": 0.185}, "V6": {"Vzz_1e21_V_per_m2": -0.81, "asymmetry": 0.45, "Vzz_axis": "at 34° to its shortest bond (to Mn)", "isotope": "51V", "quadrupole_coupling_size_MHz": 1.02, "highest_NQR_line_MHz": 0.214}, "V7": {"Vzz_1e21_V_per_m2": -0.27, "asymmetry": 0.41, "Vzz_axis": "at 50° to its shortest bond (to Mn)", "isotope": "51V", "quadrupole_coupling_size_MHz": 0.335, "highest_NQR_line_MHz": 0.07}, "Mn": {"Vzz_1e21_V_per_m2": -0.97, "asymmetry": 0.84, "isotope": "55Mn", "quadrupole_coupling_size_MHz": 7.77, "highest_NQR_line_MHz": 2.11}}}, "structure": {"cell": {"a": 4.898, "b": 6.613, "c": 6.608, "alpha": 66.26, "beta": 81.69, "gamma": 81.45}, "sites": [["V", "1a", 0, 0, 0], ["V", "2i", 0.0646, 0.7275, 0.4033], ["V", "2i", 0.1954, 0.207, 0.1946], ["V", "2i", 0.2675, 0.9377, 0.5982], ["V", "2i", 0.3215, 0.6637, -0.0001], ["V", "2i", 0.4146, 0.4027, 0.3923], ["V", "2i", 0.4617, 0.1397, 0.8002], ["Mn", "2i", 0.1335, 0.4673, 0.799]], "relaxed_in": "r²SCAN", "starting_structure": "a calculated one from the Alexandria database"}, "ground_state": {"method": "r²SCAN", "program": "dft", "energy_above_hull_meV_per_atom": 14, "magnetic_order": "ferrimagnetic"}, "notes_on_the_results": {"notes": ["At V4, a coarser mesh of k-points changes the gradient by 10%.", "At V7, a coarser mesh of k-points changes the gradient by 10%.", "By Löwdin's projections, V2's d orbitals hold 4.01 electrons, and dxy + dx²−y² − (dxz + dyz)/2 − dz² is +0.04, with z along the axis of Vzz; V5's d orbitals hold 4.03 electrons, and dxy + dx²−y² − (dxz + dyz)/2 − dz² is −0.07, with z along the axis of Vzz; V6's d orbitals hold 4.03 electrons, and dxy + dx²−y² − (dxz + dyz)/2 − dz² is +0.04, with z along the axis of Vzz. These counts move charge from anions to cations, so they compare only between sites with like neighbours, and to about 0.03 electron. A positive imbalance makes Vzz more positive, but uneven p orbitals, which aren't counted, often outweigh it.", "At Mn, a coarser mesh of k-points may change the gradient by up to a quarter, or by 0.04 × 10²¹ V/m² where it is small.", "Where the asymmetry is near 1, Vzz's sign and axis say little.", "The remaining notes are on the crystal's structure and ground state.", "DFT often gives a metal weak moments that the real one lacks, so this one's may not be real."]}, "run_times": {"this_property": ["r²SCAN single point with electric field gradients, 2 runs (15 atoms, spin-polarised): 4.2 min (480 k-points) and 8.5 min (1,040 k-points) on 16 vCPUs (AMD EPYC).", "r²SCAN single point (15 atoms, 480 k-points, spin-polarised): 5.2 min on 16 vCPUs (AMD EPYC).", "Together these used 4.8 vCPU-hours."]}}